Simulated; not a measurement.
{"formula": "Ca3Pt2Zn3", "space_group": "Pnma", "property": "relaxed structure and formation energy", "method": {"name": "r²SCAN", "program": "our DFT code", "known_error": "On alloys and other crystals with few anions or none in our tests, it missed measured formation enthalpies by 0.05 eV per atom and volumes by 1.5% on average. Its competing phases and elements may have used any of our builds. Put on one zero, their energies agreed within 0.13 meV per atom in nine of ten, but about one magnetic run in fifty ended in another state."}, "notes": ["A learned potential took the relaxation's first steps, and DFT finished it. No distortion of lower symmetry was looked for, except any that an order of spins or orbitals brings, so the crystal may be unstable against one.", "The values with spin–orbit coupling rest on a further run, with no atom moved. All the others leave it out. In our tests on six compounds, our DFT code and VASP differed by 0.01 eV per atom on average in the coupling's effect on the formation energy.", "The hull is built from a list of measured and predicted phases of these elements, in the same method. Most of those were relaxed by a learned potential and then loosely by DFT, which in a few left the potential's cell as it was.", "In our tests the cohesive energies of 22 transition metals missed by 0.4 eV per atom on average, and a compound carries its elements' errors in proportion.", "The states at the Fermi level are averaged over about 0.1 eV.", "A label such as Ca1 counts that element's sites, in the structure's order.", "The formation energy is relative to fcc Ca, fcc Pt and hcp Zn.", "Our list of phases has no other structure of this formula, so none was compared."], "structure": {"cell": {"a": 7.941, "b": 15.333, "c": 5.695}, "sites": [["Ca", "4c", 0.1782, 0.25, 0.1255], ["Ca", "8d", 0.0405, 0.1074, 0.6139], ["Pt", "8d", 0.1169, 0.6062, 0.8835], ["Zn", "4c", 0.334, 0.25, 0.598], ["Zn", "8d", 0.1738, 0.0362, 0.107]], "relaxed_in": "r²SCAN", "before_relaxation": {"source": "a calculated one from the Alexandria database", "space_group": "Pnma", "cell": {"a": 7.973, "b": 15.519, "c": 5.734}, "sites": [["Ca", "4c", 0.1757, 0.25, 0.1282], ["Ca", "8d", 0.0391, 0.1076, 0.6133], ["Pt", "8d", 0.1176, 0.608, 0.8834], ["Zn", "4c", 0.3306, 0.25, 0.6059], ["Zn", "8d", 0.1744, 0.0357, 0.1044]]}}, "values": {"formation_energy_eV_per_atom": -0.717, "energy_above_hull_meV_per_atom": 6, "cohesive_energy_eV_per_atom": 3.47, "band_gap_eV": 0.0, "states_at_fermi_level_per_eV_per_atom": 0.39, "unenhanced_sommerfeld_coefficient_mJ_per_K2_per_mol_of_atoms": 0.92, "density_g_per_cm3": 6.77, "volume_Å3_per_atom": 21.67, "magnetic_order": "none", "formation_energy_with_spin_orbit_eV_per_atom": -0.7, "band_gap_with_spin_orbit_eV": 0.0, "states_at_fermi_level_with_spin_orbit_per_eV_per_atom": 0.39, "dimensions_of_bonding": 3, "is_polar": false, "nearest_neighbours_Å": {"Pt–Zn": 2.53, "Ca–Zn": 2.96, "Ca–Pt": 3.02}, "neighbours": {"Ca1": "5 Zn at 2.96 to 3.28 Å, 4 Pt (2 at 3.11 and 2 at 3.22 Å) and 6 Ca (2 at 3.70, 2 at 3.80 and 2 at 3.86 Å)", "Ca2": "3 Pt (1 at 3.02, 1 at 3.10 and 1 at 3.12 Å), 7 Zn at 3.16 to 3.35 Å and 4 Ca at 3.60 to 3.86 Å [1 more Pt at 3.67 Å]", "Pt": "4 Zn (1 at 2.53, 2 at 2.55 and 1 at 2.57 Å) and 5 Ca at 3.02 to 3.22 Å", "Zn1": "2 Pt at 2.55 Å (120° apart) and 7 Ca at 2.96 to 3.25 Å", "Zn2": "3 Pt (1 at 2.53, 1 at 2.55 and 1 at 2.57 Å), 6 Ca at 3.16 to 3.35 Å and 3 Zn (1 at 3.21 and 2 at 3.29 Å)"}, "shortest_distances_of_other_pairs_Å": {"Pt–Pt": 3.98}, "lowest_mixture_of_other_formulas": [{"formula": "Ca3Pt2Zn2", "space_group": "Pbcm", "share_of_atoms": 0.438, "formation_energy_eV_per_atom": -0.776, "structure_is_by_analogy": true}, {"formula": "Ca2PtZn3", "space_group": "P6_3/mmc", "share_of_atoms": 0.375, "formation_energy_eV_per_atom": -0.592, "structure_is_by_analogy": true}, {"formula": "CaPtZn", "space_group": "Pnma", "share_of_atoms": 0.188, "formation_energy_eV_per_atom": -0.862, "structure_is_by_analogy": true}], "energy_above_that_mixture_meV_per_atom": 6}, "notes_on_the_results": {"notes": ["No lower state came from starting with parallel spins."]}, "run_times": {"relaxation_and_ground_state": ["The learned potential PET-MAD, first guess at the structure, which DFT may not use (32 atoms): 16 s on 4 vCPUs (AMD EPYC).", "Our DFT code, r²SCAN single point (32 atoms, 12 k-points, spin-polarised): 3.2 min on 4 vCPUs (Intel Xeon).", "Our DFT code, r²SCAN single point, 4 runs (32 atoms): from 19 s (48 k-points, light settings) to 39 s (48 k-points, spin-polarised, light settings) on 16 vCPUs (Intel Xeon), summing to 1.8 min.", "Our DFT code, r²SCAN relaxation (32 atoms, 60 k-points, 5 steps): 40 s on 16 vCPUs (Intel Xeon).", "Our DFT code, r²SCAN single point with band energies (32 atoms, 64 k-points, bands at 84 k-points): 88 s on 16 vCPUs (Intel Xeon).", "Our DFT code, r²SCAN single point with density of states (32 atoms, 30 k-points, 240-point k-mesh for the density of states): 55 s on 16 vCPUs (Intel Xeon).", "Our DFT code, r²SCAN+SOC single point with density of states (32 atoms, 30 k-points, 240-point k-mesh for the density of states): 3.5 min on 16 vCPUs (Intel Xeon).", "Together these used 2.5 vCPU-hours."]}}